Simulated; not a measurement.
{"material": "amorphous B₀.₉Ti₀.₁O₁.₅₅ on monolayer MoS₂", "family": "amorphous insulators on monolayer channels", "design": {"channel": "MoS2", "host": "B", "guest": "Ti", "share": 0.1, "nitrogen": 0}, "what": "band alignment of amorphous B₀.₉Ti₀.₁O₁.₅₅ and monolayer MoS₂, as the mean of 16 stacks", "method": "A stack is periodic, with one perfect trigonal prismatic sheet of 12 formula units between the two faces of a film of the insulator. The film was melted and quenched alone by the learned potential PET-MAD, with every mass set to 25 u, and four hydrogens on each face, which extra anions balance (two H₂O in an oxide). Restraints kept it within 21 Å, the anions apart, and each hydrogen on an anion near its face. That potential, with D3's dispersion, laid the sheet on the film and set the stack's height. Then r²SCAN+rVV10 relaxed its atoms for up to about eight steps at Γ, and r²SCAN at one other k-point lined up the sheet and the film's middle by the potentials at their atoms. The insulator's edges are medians over 6 cells of the glass alone, which PET-MAD quenched and r²SCAN relaxed. They are from PBE0 with 1/ε∞ of exact exchange, in one snapshot of PET-MAD's zero-point and 300 K vibrations. The sheet is cut from the 2H crystal, as r²SCAN+rVV10 relaxes that. Its edges are the free sheet's in HSE06, each moved as spin–orbit coupling moves r²SCAN's. The code is our DFT code, but for the crystal, the spin–orbit shifts and the glass's ε∞, which are VASP's. The optical permittivity is from r²SCAN in VASP.", "check_against_measurements": {"summary": "This method failed its check, against 20 barriers for holes by photoemission on MoS₂ and WS₂ of one or more layers. A change of insulator was 1.31 eV off (root mean square), where 0.5 was allowed and predicting no change gives 1.28. The values were 1.0 eV off, and the worst, one each of TiO₂ and ZnO, 2.5 eV. Three changes of channel on silica were 0.95 eV off, against 0.57. Six conduction edges by internal photoemission were from 0.4 eV too low to 1.4 eV too high. These figures are from before hydrogen was tethered to the anions in the melt. The channel's gap, which the barrier for electrons subtracts, is unchecked, as are the density, the permittivity and the bonds.", "properties": {}}, "caveats": ["The barriers rest on the dipoles of the film's faces, which the potential and the assumed amount of hydrogen set, and the standard errors leave that out. The potential feels no long-range field, and nothing keeps a film unpolarised. So a stack's barriers are for the film's middle, between faces whose own can differ by 2 eV. An insulator that is grown on a sheet may meet it quite differently, and its screening of the sheet's gap isn't included.", "A stack has a gap if r²SCAN gives it over 0.3 eV at its one k-point. The others are averaged in, and the mean is unsound if they are the majority.", "By our own rule, a cell is partly crystallised if its cations' strongest Bragg peak is over half a perfect crystal's. Glassy ones have 0.15 to 0.4 of it, and some lie between.", "The hybrid's gaps of these glasses can miss those of real films by about 2 eV either way. Silica's is 9.9 eV against a measured 8.9 (Afanas'ev and Stesmans, 2000).", "The quick quench leaves defects in some films, such as molecules of water, or silicon with under four anions."], "percent_of_stacks_with_a_gap": 93.75, "channel_gap_ev": 2.088, "values": {"electron_barrier_ev": 2.406, "hole_barrier_ev": 4.178, "insulator_gap_ev": 8.672, "density_g_cm3": 1.67, "optical_permittivity": 2.12}, "standard_errors_of_sampling": {"electron_barrier_ev": 0.146, "hole_barrier_ev": 0.135, "insulator_gap_ev": 0.121, "density_g_cm3": 0.044, "optical_permittivity": 0.032}, "standard_deviation_between_stacks_ev": 0.44, "with_the_glass_edges_from": {"r2scan": {"electron_barrier_ev": 0.764, "hole_barrier_ev": 1.813}, "hse06": {"electron_barrier_ev": 1.273, "hole_barrier_ev": 2.681}, "dielectric_dependent_pbe0_at_rest": {"electron_barrier_ev": 2.557, "hole_barrier_ev": 4.514}}, "partly_crystallised_but_counted_with_the_rest": {"stacks": "0 of 16", "cells_of_the_glass": "0 of 6"}, "estimate_for_four_sheets": {"how": "No such stack was calculated. Four free sheets' edges are placed by the potentials at their outermost sheet's atoms, in the monolayer's line-up. They are from a 6×6 k-mesh, which can widen the gap by about 0.1 eV.", "electron_barrier_ev": 2.414, "hole_barrier_ev": 4.718, "channel_gap_ev": 1.541}, "definitions": "The barrier for holes is the channel's valence edge less the insulator's, and that for electrons is the insulator's conduction edge less the channel's. By our own rule, the glass's valence edge passes over one filled level for every 20 anions, which in oxides usually puts it 0.2 to 0.7 eV under the highest, and with nitrogen can put it further. Its conduction edge passes over up to as many empty levels that are spread over fewer than ten atoms.", "run_times": ["r²SCAN and HSE06 on the channel in our DFT code, 2 runs (3 to 12 atoms): 8 to 30 s each on 16 vCPUs (AMD EPYC, Intel Xeon).", "melt, quench and vibrations of the glass with PET-MAD, 6 runs (130 atoms): 2,050 to 2,421 s each on 4 vCPUs (Intel Xeon).", "r²SCAN relaxation of the glass in our DFT code, 6 runs (130 atoms): 234 to 874 s each on 16 vCPUs (AMD EPYC).", "levels of the glass in our DFT code, once with HSE06 and twice with dielectric-dependent PBE0, 6 runs (130 atoms): 256 to 439 s each on 16 vCPUs (AMD EPYC).", "melt and quench of the film with PET-MAD, 16 runs (152 atoms): 2,511 to 3,055 s each on 4 vCPUs (AMD EPYC).", "relaxation of the sheet on the film with PET-MAD and D3, 16 runs (188 atoms): 616 to 870 s each on 4 vCPUs (AMD EPYC).", "r²SCAN+rVV10 relaxation of the stack in our DFT code, 16 runs (188 atoms): 75 to 127 s each on 16 vCPUs (AMD EPYC, Intel Xeon)."]}